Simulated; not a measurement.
{"formula": "W2MoSe6", "space_group": "P3m1", "property": "orbital make-up of the electronic states", "method": {"name": "r²SCAN+rVV10, with Löwdin's projections of the states", "program": "our DFT code", "known_error": "In our tests on 61 crystals, our DFT code and VASP agreed within 0.05 eV on a centre and 1 point on a share nine times in ten, but another choice of orbitals often changes a share by 10 to 60% of itself, and typically moves a centre by 0.1 eV, or by 0.3 for an early metal's d and 0.7 for a metal's p."}, "notes": ["Our DFT code projects the states on free atoms' orbitals, made orthogonal by Löwdin's method, and our own script averages over energy, so counts and shares are approximate.", "A shell's centre is the mean energy of the middle 80% of its filled states, over all its element's atoms, and its marks are the means around their 10% and 90% points. Its count includes its share of the bonds, so a formally empty shell has one too.", "Energies are from the valence-band top, and states are counted down to −17 eV. A shell may have gaps between its marks, so its centre is a mean and needn't be a level. Weight in a distant band can pull a mark far out, and the centre too.", "The shares of the highest filled and the lowest empty state are means over any states that are degenerate with them. Those within 0.3 eV can differ, since a flatter band nearby can outweigh that state.", "The rest of the states lies in shells that aren't named, such as most elements' outer s, or in no orbital, as between the atoms. Most metals' empty p shells aren't projected on, so their neighbours' counts and shares take in part of that weight.", "These states are calculated without spin–orbit coupling, which would split Se 4p and W 5d.", "The remaining notes are on the crystal's structure and ground state.", "The gap in r²SCAN+rVV10 is typically 20 to 30% too narrow, by our tests."], "values": {"filled_shells": {"W 5d": {"electrons_per_atom": 5.0, "centre_eV": -3.14, "lower_mark_eV": null, "upper_mark_eV": -0.8}, "Mo 4d": {"electrons_per_atom": 5.2, "centre_eV": -3.05, "lower_mark_eV": null, "upper_mark_eV": -0.9}, "Se 4p": {"electrons_per_atom": 4.2, "centre_eV": -3.64, "lower_mark_eV": -6.0, "upper_mark_eV": -1.5}}, "shares_within_0.3_eV_of_the_valence_band_top_percent": {"W 5d": 60, "Se 4p": 27, "Mo 4d": 7, "the rest": 6}, "shares_within_0.3_eV_of_the_conduction_band_bottom_percent": {"Mo 4d": 50, "Se 4p": 30, "W 5d": 14, "the rest": 7}, "shares_of_the_highest_filled_state_percent": {"W 5d": 54, "Se 4p": 28, "Mo 4d": 11, "the rest": 7}, "shares_of_the_lowest_empty_state_percent": {"Se 4p": 36, "Mo 4d": 32, "W 5d": 24, "the rest": 7}}, "structure": {"cell": {"a": 3.301, "c": 20.304}, "sites": [["W", "1a", 0, 0, 0], ["W", "1b", "1/3", "2/3", 0.3237], ["Mo", "1a", 0, 0, 0.6469], ["Se", "1a", 0, 0, 0.2417], ["Se", "1a", 0, 0, 0.4057], ["Se", "1b", "1/3", "2/3", 0.082], ["Se", "1b", "1/3", "2/3", 0.5652], ["Se", "1b", "1/3", "2/3", 0.7286], ["Se", "1b", "1/3", "2/3", 0.918]], "relaxed_in": "r²SCAN+rVV10", "starting_structure": "a calculated one from the Alexandria database"}, "ground_state": {"method": "r²SCAN+rVV10", "program": "our DFT code", "energy_above_hull_meV_per_atom": 11, "magnetic_order": "none"}, "notes_on_the_results": {"notes": ["Part of W 5d lies far down, among the s bands, which pull its lower mark down to −8.1 eV, so that isn't given as a value.", "Part of Mo 4d lies far down, among the s bands, which pull its lower mark down to −7.6 eV, so that isn't given as a value.", "The remaining notes are on the crystal's structure and ground state.", "The crystal lies 11 meV per atom above another structure of this formula, one from our own calculations in space group Cmcm."]}, "run_times": {"this_property": ["Our DFT code, r²SCAN+rVV10 single point with density of states (9 atoms, 243 k-points, 1,083-point k-mesh for the density of states): 35 s on 16 vCPUs (AMD EPYC)."]}}